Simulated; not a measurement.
{"formula": "Y5GeSe4", "space_group": "I4/m", "property": "electric field gradients and quadrupole couplings", "method": {"name": "r²SCAN", "program": "dft", "known_error": "In our tests on 74 crystals, 83 quadrupole couplings of various elements lay typically 10% from the measured ones, and within 25% four times in five, though small ones can be far off."}, "notes": ["The gradients are for atoms at rest. Vzz is the tensor's principal value of largest size. A coupling is the size of eQVzz/h, for the isotope's tabulated quadrupole moment Q (Stone, IAEA, INDC(NDS)-0833, 2021). A site's number counts its element's sites in the structure's order."], "caution": "Some of these results are doubtful; see the notes after them.", "structure": {"cell": {"a": 9.171, "c": 5.784}, "sites": [["Y", "2a", 0, 0, 0], ["Y", "8h", 0.2096, 0.4022, 0], ["Ge", "2b", 0, 0, 0.5], ["Se", "8h", 0.0975, 0.6973, 0]], "relaxed_in": "r²SCAN", "starting_structure": "a calculated one from the Alexandria database"}, "values": {"sites": {"Y1": {"Vzz_1e21_V_per_m2": -8.25, "asymmetry": 0.0}, "Y2": {"Vzz_1e21_V_per_m2": -4.15, "asymmetry": 0.07}, "Ge": {"Vzz_1e21_V_per_m2": 3.17, "asymmetry": 0.0, "Vzz_axis": "along c (towards a neighbouring Y)", "isotope": "73Ge", "quadrupole_coupling_size_MHz": 15.0, "highest_NQR_line_MHz": 2.51}, "Se": {"Vzz_1e21_V_per_m2": 1.62, "asymmetry": 0.43}}}, "ground_state": {"method": "r²SCAN", "program": "dft", "energy_above_hull_meV_per_atom": 0, "magnetic_order": "none"}, "notes_on_the_results": {"notes": ["By Löwdin's projections, Ge's p orbital along the axis of Vzz holds 1.12 electrons, and the two across it 1.16 each on average. These counts move charge from anions to cations, so they compare only between sites with like neighbours, and to about 0.03 electron. In our tests an imbalance of under 0.2 electron followed the gradient poorly.", "At Y1, Y2 and Se, a coarser mesh of k-points may change the gradient by up to a quarter, or by 0.04 × 10²¹ V/m² where it is small."]}, "run_times": {"this_property": ["r²SCAN single point with electric field gradients, 2 runs (10 atoms): 11 s (768 k-points) and 31 s (2,048 k-points) on 16 vCPUs (AMD EPYC).", "r²SCAN single point (10 atoms, 360 k-points): 26 s on 4 vCPUs (AMD EPYC).", "Together these used 13 vCPU-minutes."]}}